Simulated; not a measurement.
{"fragment": "CH3OH", "formula": "CH4O", "face": "Rh(111)", "about": "Part of a network of reactions for the thermal atomic layer deposition of Rh on itself. The slab was cut from the crystal at rev-vdW-DF2's lattice (a = 3.811 Å), and is 6.6 Å thick, with its lowest 50% of atoms held. In rev-vdW-DF2's tests of this slab with Cl, CO and an adatom, a finer k-mesh than the energies' moved an energy of adsorption by up to 0.01 eV (0.6%), a wider cell (where the site was the same) by 0.04 eV (2.1%), and more held layers by 0.06 eV (3.0%), where the percentages are of those energies' mean size. The clean slab has no moment in rev-vdW-DF2, but r²SCAN+rVV10 has a magnetic state that is 3 meV an atom lower, which isn't used.", "method": "Plane-wave PAW DFT. rev-vdW-DF2 made the structures and vibrations, from starts that learned potentials proposed, and r²SCAN+rVV10, optB88-vdW and RPBE are single points on those structures. optB88-vdW is close kin to rev-vdW-DF2, so their agreement shows little, and RPBE has no dispersion, so it binds large fragments too weakly. A star marks what is adsorbed. Each fragment is alone in its cell on a clean face, where a film that grows is crowded and rough. Energies are electronic, with no zero-point energy unless they say so. The slab is Rh64, with its lowest 32 atoms held, in a cell of 1.01 nm² by 25 Å, with a dipole correction. Its k-mesh is 2×2 shifted for structures and 3×3 shifted for energies, which are extrapolated from a Gaussian smearing of 0.2 eV. Each energy had a search for lower electronic states. rev-vdW-DF2's also tested for a magnet, and the other methods have spin only where it found one. Free molecules and solids were relaxed in rev-vdW-DF2 too, in cells and meshes of their own, and each method has one cutoff for them and the slab. Atoms count as bonded within 1.22 times the sum of their covalent radii plus 0.1 Å, and hollows of different stacking aren't told apart. Wavenumbers are with the slab held still, so by the reduced mass the stretch of a bond to one of its atoms is too low, by up to about half where that atom is much the lighter.", "search": "The learned potential PET-MAD relaxed 40 starts, which were made by docking it at random sites. It then tried 16 changes to the lowest. Another learned potential relaxed 96 more starts. DFT relaxed 4 of the proposed structures.", "known_errors": ["Against 9 binding energies of H, O and small molecules on Ru, Rh and Ir, derived from measurements, the mean absolute error was 0.33 eV (29% of the mean size) in rev-vdW-DF2, 0.49 (43%) in r²SCAN+rVV10, 0.33 (29%) in optB88-vdW and 0.29 (25%) in RPBE. In rev-vdW-DF2, all of them were too strong. RPBE's error is mostly that of NH₃ and two alkanes, which it binds too weakly or not at all. In rev-vdW-DF2, 7 differences between them of over 0.2 eV (0.61 on average) were 25% off, and 100% had the right sign. So rev-vdW-DF2 missed our pass mark (0.2 eV and 25%, with differences under 50% off and 85% right in sign). Trends between faces are barely tested. No measured case had a halogen, a precursor or a large ligand, or was on Mo or a compound.", "A random 75 early fragments were searched again, about three times as hard and from another seed. In rev-vdW-DF2 that found a state over 0.1 eV lower (3% of a mean formation energy) in 6 of them, by at most 0.8 eV. The larger ones among them had had about 50 to 65 starts on PET-MAD, where later ones have 112."], "adsorption_energy_eV": {"reaction": "CH3OH(g) → CH3OH*", "rev-vdW-DF2": -0.66, "r²SCAN+rVV10": -0.82, "optB88-vdW": -0.7, "RPBE": -0.03, "range": "0.79 eV, 143% of their mean size (0.16 eV without RPBE)", "signs": "too near zero to tell"}, "formation_energy_eV": {"reaction": "CH4(g) + H2O(g) → CH3OH* + H2(g)", "rev-vdW-DF2": 0.52, "r²SCAN+rVV10": 0.45, "optB88-vdW": 0.45, "RPBE": 1.26, "range": "0.81 eV, 121% of their mean size (0.07 eV without RPBE)", "signs": "agree"}, "desorption": {"about": "Whole, by detailed balance with an ideal gas, assuming that every collision sticks with no barrier, on 15 sites a nm². It may react sooner. The adsorbate's atoms vibrate harmonically on a rigid slab, with imaginary modes and those under 50 cm⁻¹ raised to that, which understates the entropy of what is loosely bound.", "°C": [200, 300, 400], "rev-vdW-DF2_zero_point_change_on_adsorbing_eV": 0.05, "free_energy_of_adsorption_at_10_Pa_eV": {"rev-vdW-DF2": [0.52, 0.75, 0.97], "r²SCAN+rVV10": [0.35, 0.58, 0.81], "optB88-vdW": [0.48, 0.71, 0.93]}, "log10_rate_constant_per_s": {"rev-vdW-DF2": [9.7, 10.7, 11.4], "r²SCAN+rVV10": [7.9, 9.2, 10.1], "optB88-vdW": [9.2, 10.3, 11.1], "range": [1.8, 1.5, 1.3]}, "unbound_at_this_structure_or_too_weakly_bound_for_a_rate_in": ["RPBE"]}, "in_rev-vdW-DF2": {"bonded": "O to 1 Rh", "bonds_to_the_slab_Å": {"O5–Rh(s)": [2.24]}, "own_bonds_Å": {"C1–H2": 1.1, "C1–H3": 1.1, "C1–H4": 1.1, "C1–O5": 1.45, "O5–H6": 0.98}, "bader_charge_e": 0.06, "bader_charges_e": {"C1": 0.44, "H2": 0.03, "H3": 0.03, "H4": 0.04, "O5": -1.04, "H6": 0.56}, "work_function_eV": {"clean": 5.43, "with_it": 4.64}, "d_band_centre_of_the_bonded_atoms_when_clean_eV": -1.77, "largest_move_of_a_slab_atom_Å": 0.07, "wavenumbers_cm-1": "44 73 78 163 182 259 497 951 1036 1124 1292 1406 1428 1433 2919 3000 3040 3541", "structure_Å": "C1 0.00 0.00 3.11; H2 -0.76 -0.74 2.82; H3 -0.10 0.27 4.17; H4 1.00 -0.41 2.92; O5 -0.11 1.20 2.30; H6 -1.00 1.58 2.41; Rh(s) -0.02 1.06 0.07"}, "run_times": ["a search for a fragment's poses with the learned potential PET-MAD (70 atoms): 238 s on 16 vCPUs (AMD EPYC).", "relaxations with a learned potential, and not DFT (70 atoms): 11 s on one shared H100.", "rev-vdW-DF2 relaxation of a slab, 5 runs (64 to 70 atoms): 27 to 199 s each on 16 vCPUs (AMD EPYC).", "rev-vdW-DF2 single point on a slab, with a search for lower electronic states, 3 runs (64 to 70 atoms): 18 to 255 s each on 16 vCPUs (AMD EPYC).", "r²SCAN+rVV10 single point on a slab, with a search for lower electronic states, 2 runs (64 to 70 atoms): 101 to 129 s each on 16 vCPUs (AMD EPYC).", "optB88-vdW single point on a slab, with a search for lower electronic states, 2 runs (64 to 70 atoms): 40 to 53 s each on 16 vCPUs (AMD EPYC).", "RPBE single point on a slab, with a search for lower electronic states, 2 runs (64 to 70 atoms): 29 to 30 s each on 16 vCPUs (AMD EPYC).", "rev-vdW-DF2 force constants of an adsorbate by finite differences in the DFT code (70 atoms): 418 s on 16 vCPUs (AMD EPYC)."]}